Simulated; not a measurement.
{"formula": "PdAgZn4", "space_group": "Cmmm", "property": "orbital make-up of the electronic states", "method": {"name": "r²SCAN, with Löwdin's projections of the states", "program": "our DFT code", "known_error": "In our tests on 61 crystals, our DFT code and VASP agreed within 0.05 eV on a centre and 1 point on a share nine times in ten, but another choice of orbitals often changes a share by 10 to 60% of itself, and typically moves a centre by 0.1 eV, or by 0.3 for an early metal's d and 0.7 for a metal's p."}, "notes": ["Our DFT code projects the states on free atoms' orbitals, made orthogonal by Löwdin's method, and our own script averages over energy, so counts and shares are approximate.", "A shell's centre is the mean energy of the middle 80% of its filled states, over all its element's atoms, and its marks are the means around their 10% and 90% points. Its count includes its share of the bonds, so a formally empty shell has one too.", "In our tests against measurement (in arXiv:1505.05245 and arXiv:2007.11150), r²SCAN put the d states of Zn and Cd 1.6 to 3.2 eV too high.", "Energies are from the Fermi level, and states are counted down to −12 eV, or −17 for Zn 3d. A shell may have gaps between its marks, so its centre is a mean and needn't be a level. Weight in a distant band can pull a mark far out, and the centre too.", "Densities of states are of both spins, and are converged to about 5%, except beside narrow peaks and in dips. Those at the Fermi level are averaged over about 0.1 eV, so beside a steep edge they take in its tail."], "caution": "Some of these results are doubtful; see the notes after them.", "structure": {"cell": {"a": 4.403, "b": 8.952, "c": 4.391}, "sites": [["Pd", "2a", 0, 0, 0], ["Ag", "2c", 0.5, 0, 0.5], ["Zn", "4i", 0, 0.3282, 0], ["Zn", "4j", 0, 0.1674, 0.5]], "relaxed_in": "r²SCAN", "starting_structure": "a calculated one from the Alexandria database"}, "values": {"filled_shells": {"Pd 4d": {"electrons_per_atom": 9.6, "centre_eV": -3.24, "lower_mark_eV": -5.3, "upper_mark_eV": -1.9}, "Ag 4d": {"electrons_per_atom": 9.9, "centre_eV": -5.56, "lower_mark_eV": -7.1, "upper_mark_eV": -4.2}, "Zn 3d": {"electrons_per_atom": 10.0, "centre_eV": -7.78, "lower_mark_eV": -8.3, "upper_mark_eV": -7.1}}, "states_at_the_fermi_level_per_eV_per_atom": 0.23, "mean_states_per_eV_per_atom_in_ranges_from_the_fermi_level": {"−1.5 to 0 eV": 0.31, "−0.3 to 0 eV": 0.25, "0 to 0.3 eV": 0.22, "0 to 1.5 eV": 0.22}, "shares_at_the_fermi_level_percent": {"Pd 4d": 11, "Ag 4d": 2, "Zn 3d": 2, "the rest": 85}, "states_at_the_fermi_level_per_eV_per_atom_of_its_element": {"Pd 4d": 0.15, "Ag 4d": 0.032, "Zn 3d": 0.005}}, "ground_state": {"method": "r²SCAN", "program": "our DFT code", "energy_above_hull_meV_per_atom": 49, "magnetic_order": "none"}, "repeats": [{"of": "the analysis of the shells", "report": ["Our own script projected VASP's r²SCAN states of our DFT code's structure on free atoms' orbitals, made orthogonal by Löwdin's method, so counts and shares are approximate.", "Filled states per atom, of the shells that this analysis covers, with their centre, and in brackets their mean energies around the 10% and the 90% mark: Pd 4d, 9.6 electrons at −3.23 eV (−5.23 to −1.94); Ag 4d, 9.9 electrons at −5.55 eV (−7.07 to −4.18); Zn 3d, 10.0 electrons at −7.79 eV (−8.32 to −7.11).", "Energies are from the Fermi level, and states are counted down to −12 eV, or −17 for Zn 3d. A shell may have gaps between its marks, and a little weight in a distant band can pull either one far out."]}, {"of": "the analysis of the Fermi level", "report": ["Our own script projected VASP's r²SCAN states of our DFT code's structure on free atoms' orbitals, made orthogonal by Löwdin's method, so counts and shares are approximate.", "States at the Fermi level, per eV and per atom of each element: Pd 4d 0.147, Ag 4d 0.033 and Zn 3d 0.005. So the states there are 11% Pd 4d, 2% Ag 4d, 1% Zn 3d and 85% in other orbitals.", "All the states, of both spins, per eV and atom: 0.229 at the Fermi level. Below it they average 0.250 over 0.3 eV and 0.308 over 1.5 eV, and above it 0.220 and 0.217.", "Within 1.5 eV of the Fermi level, and averaged over about 0.1 eV, that density is highest (0.39) at the lower end of that range. It is lowest (0.20) at +0.60 eV."]}], "notes_on_the_results": {"notes": ["Within 1.5 eV of the Fermi level the density of states, per eV and atom and averaged over about 0.1 eV, is highest (0.39) at the lower end of that range. Within 1.5 eV of the Fermi level it is lowest (0.20) at +0.60 eV.", "The rest of the states lies in shells that aren't named, such as most elements' outer s, or in no orbital, as between the atoms. At the Fermi level it is so large that the named shells are a poor description. Most metals' empty p shells aren't projected on, so their neighbours' counts and shares take in part of that weight."]}, "run_times": {"this_property": ["Our DFT code, r²SCAN single point with density of states (6 atoms, 648 k-points, 4,335-point k-mesh for the density of states): 15 s on 16 vCPUs (AMD EPYC)."]}}